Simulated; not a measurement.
{"formula": "ZrIr", "space_group": "Pm-3m", "property": "plasma frequency and Fermi velocity", "method": {"name": "r²SCAN", "program": "The DFT code and BoltzTraP2 26.3.1", "known_error": "In our tests on 28 metals, its plasma frequencies missed the measured ones by 13% in the median and were mostly too high, most of all in the magnets Fe and FeSn, at 1.7 and 2.6 times the measured."}, "notes": ["BoltzTraP2 interpolated the bands from 204 irreducible k-points. The sums over the Fermi surface are at 300 K, without spin–orbit coupling. The plasma frequency is Drude's, unscreened. All electrons are taken to have one mean free path λ, which isn't calculated. Correlations that make electrons heavier are left out.", "The remaining notes are on the crystal's structure and ground state.", "A real form can lie above another if it is made at high pressure or temperature. DFT can also misrank two forms, as r²SCAN puts rutile above anatase, and hcp Co above bcc."], "structure": {"cell": {"a": 3.293}, "sites": [["Zr", "1a", 0, 0, 0], ["Ir", "1b", 0.5, 0.5, 0.5]], "relaxed_in": "r²SCAN", "starting_structure": "a calculated one from the Materials Project"}, "values": {"plasma_frequency_eV": 7.49, "rms_fermi_velocity_1e5_m_per_s": 6.7, "resistivity_times_mean_free_path_1e-16_ohm_m2": 6.02}, "ground_state": {"method": "r²SCAN", "program": "dft", "energy_above_hull_meV_per_atom": 129, "magnetic_order": "none"}, "notes_on_the_results": {"notes": ["The remaining notes are on the crystal's structure and ground state.", "The crystal lies 129 meV per atom above another structure of this formula, one from the Materials Project in space group Cmcm."]}, "run_times": {"this_property": ["r²SCAN single point with band energies, 3 runs (2 atoms, 1,372 k-points): from 5 s (bands at 204 k-points) to 6 s (bands at 320 k-points) on 4 vCPUs (AMD EPYC), summing to 17 s.", "BoltzTraP2, band interpolation and Boltzmann transport, 2 runs (2 atoms, 3 bands): 9 s (85 irreducible k-points) and 9 s (204 irreducible k-points) on 4 vCPUs (Intel Xeon).", "Together these used 2.3 vCPU-minutes."]}}